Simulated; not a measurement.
{"formula": "Sr2Cu3O4Br2", "space_group": "I4/mmm", "property": "effective masses", "method": {"name": "r²SCAN without spin–orbit coupling or phonons, as the bare bands' conductivity masses, averaged over each edge's carriers at 300 K", "program": "The DFT code and BoltzTraP2 26.3.1", "known_error": "We have no test on magnets, whose masses depend strongly on the functional."}, "notes": ["A carrier's mass is the harmonic mean over directions.", "The distance to the next band is the least at one k-point, among the states within 0.1 eV of the edge.", "The masses are averaged over magnetic domains.", "A density-of-states mass is that of one band with both spins which would hold as many carriers.", "The moments are held in their order, which a real crystal may have lost at 300 K. Another order, even of nearly the same energy, can halve or double a heavy mass.", "Values are capped at 50 mₑ. A heavier mass is only rough, and the interpolation's noise can make it far too light.", "Coordinates of k are in the reciprocal axes of the conventional cell.", "The remaining notes are on the crystal's structure and ground state.", "r²SCAN can choose the wrong magnetic order, or give one to a crystal that really has none."], "caution": "Some of these results are doubtful; see the notes after them.", "structure": {"cell": {"a": 5.47, "c": 13.479}, "sites": [["Sr", "4e", 0, 0, 0.3705], ["Cu", "2a", 0, 0, 0], ["Cu", "4c", 0, 0.5, 0], ["O", "8h", 0.251, 0.251, 0], ["Br", "4d", 0, 0.5, 0.25]], "relaxed_in": "r²SCAN", "starting_structure": "a measured one from the Crystallography Open Database"}, "values": {"electron_mass_mₑ": 1.0, "electron_masses_by_direction_mₑ": {"in the ab plane": 0.7, "along c": "over 50"}, "electron_density_of_states_mass_mₑ": 1.8, "effective_density_of_conduction_states_at_300_K_per_cm3": 6.1e+19, "conduction_bottom_at": "zone-boundary point k = (0.5, 0.5, 0.5)", "distance_to_the_next_conduction_band_of_its_spin_eV": 0.81, "distance_to_the_conduction_bottom_of_the_other_spin_eV": 0.03, "hole_mass_mₑ": 1.4, "hole_masses_by_direction_mₑ": {"in the ab plane": 0.94, "along c": "over 50"}, "hole_density_of_states_mass_mₑ": 2.0, "effective_density_of_valence_states_at_300_K_per_cm3": 7.2e+19, "valence_top_at": "zone-boundary point k = (0, 0, 1)", "distance_to_the_next_valence_band_of_its_spin_eV": 0.94, "distance_to_the_valence_top_of_the_other_spin_eV": 0.52}, "ground_state": {"method": "r²SCAN", "program": "dft", "energy_above_hull_meV_per_atom": 10, "magnetic_order": "ferrimagnetic", "kind_of_order_is_decided_in_this_method": false}, "notes_on_the_results": {"notes": ["Electrons, whose edge lies at the zone-boundary point k = (0.5, 0.5, 0.5): 0.70 mₑ in the ab plane and 140 along c, with a harmonic mean of 1.04. Their density-of-states mass, that of one band with both spins which would hold as many carriers as all their valleys do, is 1.82 mₑ. At the edge's own wavevector, the next band of its spin lies 4.08 eV higher. Among the states within 0.1 eV of the edge, that vertical distance falls to about 0.81 eV. The other spin's edge lies about 0.03 eV higher.", "Holes, whose edge lies at the zone-boundary point k = (0, 0, 1): 0.94 mₑ in the ab plane and 12000 along c, with a harmonic mean of 1.41. Their density-of-states mass, that of one band with both spins which would hold as many carriers as all their valleys do, is 2.02 mₑ. At the edge's own wavevector, the next band of its spin lies 1.01 eV lower. Among the states within 0.1 eV of the edge, that vertical distance falls to about 0.94 eV. The other spin's edge lies about 0.52 eV lower.", "The gap of these bands, 0.12 eV, is well under HSE06's, 2.39, but HSE06 can overstate the gaps of such compounds, so either may be the nearer.", "The remaining notes are on the crystal's structure and ground state.", "The magnetic order is undecided, since the lowest states are too close to rank with confidence.", "Without a U, the gap in r²SCAN of a compound with moments on an open d shell can be several times too narrow."]}, "run_times": {"this_property": ["r²SCAN single point with band energies, 6 runs (11 atoms, 512 k-points, spin-polarised): from 13 s (bands at 1 k-point) to 47 s (bands at 320 k-points) on 16 vCPUs (AMD EPYC), summing to 3.2 min.", "BoltzTraP2, band interpolation and Boltzmann transport (11 atoms, 3 bands, 532 irreducible k-points): 5 s on 4 vCPUs (AMD EPYC).", "Together these used 51 vCPU-minutes."]}}